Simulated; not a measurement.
{"formula": "NiWO4", "space_group": "P2/c", "property": "thermal expansion", "method": {"name": "the quasi-harmonic approximation to first order (Grüneisen's relation), by finite displacements in r²SCAN+U", "program": "The DFT code for the forces and stresses, with our own scripts for the phonons and their sums", "known_error": "In our test of r²SCAN on 31 insulators without moments, mostly simple and all bonded in three dimensions, which left out unsettled results, the mean coefficient near 300 K was typically 9% from the measured one, and nine in ten were within 20%."}, "notes": ["Wavevectors q are in the reciprocal axes of the conventional cell.", "The values leave out spin–orbit coupling.", "The remaining notes are on the crystal's structure and ground state.", "In our tests on oxides of divalent Mn or Ni, the gap in r²SCAN with a U was mostly too narrow, by up to 1.8 eV.", "r²SCAN+U can choose the wrong magnetic order, or give one to a crystal that really has none."], "values": {"mean_linear_expansion_at_300_K_1e-6_per_K": null}, "structure": {"cell": {"a": 4.611, "b": 5.674, "c": 4.918, "beta": 89.97}, "sites": [["Ni", "2e", 0, 0.158, 0.25], ["W", "2f", 0.5, 0.6799, 0.25], ["O", "4g", 0.2421, 0.1227, 0.5967], ["O", "4g", 0.2809, 0.392, 0.068]], "relaxed_in": "r²SCAN+U (U = 2.4 eV on Ni and 3 eV on W)", "starting_structure": "a measured one from the Crystallography Open Database"}, "ground_state": {"method": "r²SCAN+U", "program": "dft", "energy_above_hull_meV_per_atom": 0, "magnetic_order": "antiferromagnetic"}, "notes_on_the_results": {"notes": ["The expansion isn't settled, since its modes vary so much over the zone that these wavevectors don't stand for them, to judge by the learned potential PET-OMat, on a structure that the potential relaxed and DFT didn't. The numbers that follow may be far off, and aren't counted as results. The phonons are frozen waves at 4 special wavevectors, in supercells of up to 48 atoms, with the crystal pulled and pushed by up to 0.8%. As a check, a set that samples the zone more coarsely (2 special wavevectors, in supercells of up to 48 atoms) gives a mean coefficient of 6.9 × 10⁻⁶/K and a mean Grüneisen parameter of 1.23, both at 300 K. In one direction the two sets' coefficients differ by up to 1.0 × 10⁻⁶/K. Both sets were chosen from the lattice alone, since none of the learned potentials could guide the choice.", "At 300 K the mean linear coefficient is 6.8 × 10⁻⁶/K: 8.2 along a, 6.1 along b and 6.0 along c. The mean coefficient is 2.8 at 100 K, 5.4 at 200 K, 7.5 at 400 K, 7.9 at 500 K, 8.3 at 700 K, 8.6 at 1000 K and 8.7 at 1300 K, and averages 8.1 from 300 to 1000 K. The modes and the stiffness are kept as at 0 K, so above 300 K a real crystal's coefficient usually rises further than these do.", "At 300 K the coefficient is the mean Grüneisen parameter, 1.21, times the heat capacity, 2.83 J/(K cm³), over three times the bulk modulus, 168.6 GPa by Reuss's bound, all at the volume that zero-point motion gives at 0 K. The first two multiply to the thermal pressure coefficient, by which the pressure rises at fixed volume: 3.43 MPa/K. The full quasi-harmonic approximation, which lets the crystal soften as it swells and here, as a simplification, takes each frequency as a straight line in the strain, gives 7.0 × 10⁻⁶/K, and in insulators tends to overshoot.", "The lowest third of the modes, at 166 cm⁻¹ on average and with 42% of their kinetic energy on W, have a Grüneisen parameter of 1.45, and add 3.5 × 10⁻⁶/K to the mean coefficient. For the middle third (342 cm⁻¹, 87% on O) those are 1.01 and 2.0, and for the highest (665 cm⁻¹, 96% on O) 1.09 and 1.3. In the coarser set of wavevectors the parameters differ from these by up to 0.03, and the frequencies by up to 1%. Modes with a negative Grüneisen parameter cancel under 1% of what the rest adds. In the coarser set that share is 0%.", "In so low a symmetry the expansion's principal directions needn't be the cell's axes. The three principal coefficients are 4.2, 6.1 and 10.1 × 10⁻⁶/K at 300 K. The lowest lies at 56° to a, 90° to b and 34° to c, and the highest at 34° to a, 90° to b and 56° to c. At that rate β changes by +0.32° for each 1000 K.", "Zero-point motion changes the static crystal's volume by +0.67%, and warming to 300 K by a further +0.35%, which makes 10.83 Å³ per atom. That takes the bulk modulus from the static crystal's 173.4 GPa to 166.1. The heat capacity at 300 K is 18.4 J/(K·mol of atoms) at constant volume, and 18.5 at constant pressure.", "The calculated modes' frequencies follow, in cm⁻¹ at the volume of 0 K, with each one's Grüneisen parameter under an even pressure in brackets. At q = (1/4, 0, 0), which stands for 25.0% of the zone: 47 (4.00), 59 (1.38), 94 (1.52), 103 (2.15), 147 (0.70), 185 (1.57), 189 (1.30), 192 (2.05), 203 (0.91), 212 (2.27), 227 (0.73), 239 (1.16), 265 (0.84), 288 (1.56), 300 (1.27), 304 (0.79), 307 (1.79), 323 (0.23), 324 (0.08), 349 (1.18), 372 (1.34), 407 (1.51), 420 (0.64), 445 (1.25), 463 (1.61), 481 (1.61), 512 (1.03), 550 (1.08), 585 (1.06), 661 (1.00), 675 (1.10), 687 (0.82), 755 (1.02), 862 (0.70), 864 (0.65), 889 (0.69). At q = (1/4, 1/2, 0), which stands for 25.0% of the zone: 71 (1.81), 91 (0.79), 100 (1.17), 122 (1.39), 143 (1.09), 158 (1.17), 194 (2.02), 200 (2.55), 205 (2.07), 217 (1.22), 232 (1.11), 247 (1.74), 257 (1.15), 270 (0.40), 288 (0.06), 293 (0.58), 321 (1.47), 326 (1.37), 349 (1.44), 362 (1.24), 385 (1.18), 402 (0.88), 433 (0.59), 437 (1.42), 455 (1.39), 487 (1.69), 496 (1.31), 556 (1.05), 591 (0.93), 669 (1.10), 685 (0.92), 691 (0.84), 754 (0.99), 809 (0.74), 882 (0.71), 888 (0.68). At q = (1/4, 0, 1/2), which stands for 25.0% of the zone: 93 (0.68), 101 (1.06), 115 (0.72), 129 (0.31), 144 (1.33), 155 (1.31), 195 (1.95), 198 (1.15), 200 (1.24), 217 (1.57), 243 (2.39), 244 (1.52), 259 (1.65), 265 (1.43), 273 (−0.02), 295 (0.92), 318 (0.69), 333 (0.65), 359 (0.91), 359 (1.47), 374 (1.03), 395 (1.66), 425 (1.14), 438 (1.17), 458 (1.49), 463 (1.49), 539 (1.04), 541 (1.09), 612 (0.98), 653 (0.98), 693 (0.92), 722 (0.80), 743 (0.90), 828 (0.82), 863 (0.69), 879 (0.73). At q = (1/4, 1/2, 1/2), which stands for 25.0% of the zone: 97 (0.60), 108 (0.74), 115 (1.17), 142 (0.70), 157 (1.45), 159 (1.10), 177 (2.15), 178 (1.30), 219 (1.64), 223 (1.61), 236 (2.47), 240 (1.64), 253 (−0.04), 281 (0.06), 289 (1.70), 296 (0.97), 318 (1.85), 327 (1.13), 360 (0.35), 375 (0.93), 394 (1.30), 399 (0.84), 404 (1.74), 423 (1.17), 469 (1.59), 471 (1.53), 530 (1.04), 538 (1.02), 609 (0.98), 640 (0.99), 682 (0.90), 724 (0.90), 748 (0.89), 817 (0.89), 858 (0.65), 888 (0.71).", "In DFT the crystal has no imaginary mode at the wavevectors that were calculated for these numbers, at the volume that it has at rest. It is stable throughout the zone in the learned potential PET-OMat, on a structure that the potential relaxed and DFT didn't. Left out are defects, melting and other changes of phase, and any anharmonicity beyond the modes' shift with strain. The spins are held in their order of 0 K at every temperature, so the change of volume as that order is lost, as in Invar, is left out too, as is their heat capacity. Heat's excitation of an ion's low-lying d or f levels isn't calculated, so where such levels are unequally filled the axes can be far off.", "A separate calculation of its harmonic spectrum, by frozen waves, found no imaginary mode at its own wavevectors."]}, "run_times": {"this_property": ["The learned potential PET-OMat, relaxation, and quasi-harmonic phonons in supercells (12-atom unit cell): 3.7 min on 4 vCPUs (AMD EPYC).", "r²SCAN+U single point, 336 runs (spin-polarised): from 14 s (24 atoms, 96 k-points) to 1.8 min (48 atoms, 36 k-points) on 16 vCPUs, summing to 5.7 h.", "Together these used 92 vCPU-hours."]}}